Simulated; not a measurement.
{"formula": "ZnBe2Se3", "space_group": "Cc", "property": "point defect", "of": {"defect": "Li on Zn's site"}, "method": {"name": "r²SCAN supercell at one k-point, searched from several starting structures in PBEsol, corrected for its size, and set against HSE06's band edges", "program": "VASP 6.6.1, with our DFT code for the band edges and the permittivity, and pydefect 0.10.1 for the correction", "known_error": "Twenty-four acceptors' levels were 0.26 eV from measured ones on average, and mostly too deep; formation energies were 0.5 eV off for Schottky and Frenkel pairs, nearly all in halides, and a like calculation of neutral oxygen vacancies was 0.8 eV off."}, "notes": ["Charges from +1 to −1 were calculated, in a supercell of 48 atoms whose images lie 9.9 Å apart. There, at one mean-value k-point, away from Γ, VASP relaxed eight defect structures with PBEsol, and then, with r²SCAN, the best at each charge that the defect held. A relaxation stops, often at its first step in the second functional, once it is predicted to gain under 4 meV more in the first or 8 meV in the second, and that gain is counted. One that runs out of steps may have up to 50 meV left. The size correction (after Kumagai and Oba) uses a static permittivity of 8.2 to 8.3 by axis.", "The remaining notes are on the crystal's structure and ground state.", "The gap in r²SCAN is typically 20 to 30% too narrow, by our tests."], "caution": "Some of these results are doubtful; see the notes after them.", "structure": {"cell": {"a": 6.517, "b": 11.322, "c": 6.505, "beta": 109.1}, "sites": [["Zn", "4a", 0, 0.0863, 0], ["Be", "4a", -0.0002, 0.4167, 0.0014], ["Be", "4a", 0.002, 0.2543, 0.502], ["Se", "4a", 0.1047, 0.4183, 0.3682], ["Se", "4a", 0.1349, 0.2621, 0.8701], ["Se", "4a", 0.1394, 0.0951, 0.3934]], "relaxed_in": "r²SCAN", "starting_structure": "a calculated one from the Alexandria database"}, "values": {"host_band_gap_eV": 3.53, "stable_charges": [0, -1], "transition_levels": [{"charges": "0/-1", "above_valence_band_eV": 0.1, "below_conduction_band_eV": 3.43, "kind": "shallow acceptor"}], "formation_energy_with_fermi_level_at_valence_band_top_eV": {"0": 1.31, "-1": 1.41}, "formation_energy_with_fermi_level_in_mid_gap_eV": -0.35, "growth_for_these_energies": {"favours_the_defect": "most", "chemical_potentials_from_elements_at_0_K_eV": {"Li": -2.14, "Zn": -1.7}, "in_equilibrium_with": ["the phases into which the crystal would decompose, in its place", "elemental Se", "solid ZnSe from the Materials Project", "solid Li₂Se from the Materials Project"]}}, "ground_state": {"method": "r²SCAN", "program": "our DFT code", "energy_above_hull_meV_per_atom": 14, "magnetic_order": "none"}, "notes_on_the_results": {"notes": ["Aligned by the mean electrostatic potential, HSE06's valence-band top lies 0.33 eV below r²SCAN's, and its conduction-band bottom 0.08 eV above r²SCAN's, whose gap is 3.12 eV with the supercell's settings. Unless it is said below, a deep level stays put while those edges move, so its depth changes by that edge's shift.", "The level (0/−1) is shallow: no deeper state of its hole was found by a search that began in PBEsol, and a hydrogen-like model with a calculated band mass of 0.51 free-electron masses binds it by roughly 0.1 eV.", "At a charge of −1, it has 4 Se at 2.44 Å, where Zn had 4 Se at 2.43 Å.", "These energies put the crystal 14 meV per atom above its competing phases of other formulas, which is within the functional's error, so it is taken as level with them, which narrows the chemical potentials' range or fixes them.", "With the Fermi level less than 2.12 eV below the conduction-band bottom its energy is below zero, so it would form until it had pushed the Fermi level back.", "Only the nearest neighbours are listed, so longer bonds may be left out. HSE06 often makes so wide a gap too narrow, by a few tenths of an eV or, in the widest, by over 2 eV, so levels may lie further from one edge or both than is given, and one just inside the true gap may be missed. The edges' error also passes into the formation energies of charged states, and of those with a shallow or localised carrier."]}, "run_times": {"this_property": ["Our DFT code, r²SCAN single point (12 atoms, 36 k-points): 9 s on 4 vCPUs (Intel Xeon 6975P-C).", "Our DFT code, HSE06 single point with band energies (12 atoms, 3×3×3 k-mesh, bands at 3 k-points): 64 s on 16 vCPUs (Intel Xeon Platinum 8488C).", "Our DFT code, r²SCAN single point with band energies (12 atoms, 100 k-points, bands at 4 k-points): 15 s on 4 vCPUs (AMD EPYC 9R14).", "Our DFT code, r²SCAN DFPT Γ-point phonons, permittivity and Born charges with their ground state (12 atoms, 36 k-points, further k-points of its own for the field's response): 31 s on 16 vCPUs (AMD EPYC).", "pydefect, finite-size charge corrections, 7 runs: 1 to 2 s each on 4 vCPUs (AMD EPYC), summing to 13 s.", "Its runs, timed or not, include those on the perfect crystal, and any on an element, but not those behind its hull of competing phases."]}}